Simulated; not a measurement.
{"what": "The passage of one Ir atom through monolayer h-BN with no defect, at 4% biaxial tension.", "series": ["Metals through monolayer h-BN with no defect, at 4% biaxial tension (the metal changes)", "Ir through monolayer h-BN with no defect, under biaxial tension (the strain changes)"], "method": "Plane-wave PAW DFT in our DFT code, with a smooth cutoff about 570 eV, Gaussian smearing of 0.01 eV, a dipole correction and a search for lower electronic states at each minimum and top. Structures, and every value that names no other method, are from r²SCAN+rVV10 on Γ alone, at its own lattice constant. The values of HSE06+rVV10, rev-vdW-DF2, RPBE are single points at those structures, and not their own minima or saddles. HSE06's rVV10 has our DFT code's own fitted damping. RPBE has no dispersion. The periodic cell is neutral, with one guest, and the sheet free-standing, with no substrate, metal film or field. Energies are static, with no zero-point or thermal terms, and with collinear spin and no spin–orbit coupling.", "search": "The learned potential PET-MAD-S 1.6 proposed the structures: it dropped the atom on up to ten spots of each face (or of one, where they're alike) and put it at 16 random places in the sheet, all within 2.3 Å of the cell's middle, and relaxed 6 ways through, of which 2 had their minima relaxed in DFT. The minima and tops given here were then relaxed in r²SCAN+rVV10, with every atom free and the cell fixed, the tops by a climbing elastic band. The atom was also dropped on any of the usual sites that those lacked in r²SCAN+rVV10 itself. The path is the lowest over all those hops, which may be joined through copies by symmetry. Hops that looked far lower than the highest weren't climbed. No path was tried on which the atom stays behind in place of one of the sheet's, so a lower route may exist.", "lab_check": "The barriers are unchecked, as we found no measured one for a metal's passage through a known opening. Against related measurements, mostly on supported sheets or bulk crystals, r²SCAN+rVV10 missed two of our marks. Taking a top under the free atom's energy plus 0.3 eV as passable, it gave 4 of 5 reported outcomes (3 of them inferred with DFT's help), but not the only one that was blocked, Au at bilayer silica. For K on graphene it gave a binding 46% (0.46 eV) stronger, and a height just over 7% lower, than those on graphite, against marks of 25% and 7%. It met our marks on 6 bond lengths in graphene's holes (1.2% off on average; 4 are EXAFS fits of N-doped carbon powders) and on adatoms' sites and magnetism (5 of 6 right, but not Co's site).", "known_errors": "The search can miss a lower path or minimum. A second one, with other random starts and twice the effort, moved 5 of 58 random cases' barriers by over 0.1 eV: one down by 0.4 eV (53%), and four up by 8 to 14%. Another learned potential led DFT to a barrier over 0.1 eV lower in 2 of 27 (by 4 to 5%), and to such a deeper minimum in 1 of 28 (by 7% of its binding). Cells about twice as large moved 10 barriers by 0.05 eV on average (1.5% of their mean, but 45% of the smallest), and their binding energies by up to 7%, though the cases that depend most on the k-mesh weren't among them. In 4 cases VASP, on the same structures, differed by up to 0.02 eV in the barrier (at most 8%) and up to 0.13 eV in the binding energy (29% of that one).", "definitions": "A minimum counts if the guest has pulled none of the sheet's atoms from its place, or else only where no other was found. A landing is the lowest such one that an atom dropped from that side relaxed into, which can lie within the sheet, or at which the proposed paths stopped at over 0.5 Å from the middle on that side, if the way from there has the same top. A barrier is the path's top over that landing, so it leaves out the energy to get away again afterwards. The binding energy is the free atom's and the empty sheet's, less that of the deepest minimum that counts, which needn't lie on the path. A height is over the sheet's middle plane, as that lies about the atom. The solid metal is fcc Ir.", "empty_sheet": {"cell": "B36N36", "unstrained_lattice_constant_A": 2.499, "faces_are_alike": true, "widest_straight_channel_radius_to_the_nuclei_A": 1.5, "buckling_A": 0.0, "cell_moment_muB": {"r²SCAN+rVV10": 0.0, "HSE06+rVV10": 0.0, "rev-vdW-DF2": 0.0, "RPBE": 0.0}, "highest_filled_and_lowest_empty_level_from_the_upper_vacuum_eV": {"r²SCAN+rVV10": [-6.19, -1.14], "HSE06+rVV10": [-6.73, -1.07]}}, "free_atom_moment_muB": {"r²SCAN+rVV10": 3.0, "HSE06+rVV10": 3.0, "rev-vdW-DF2": 3.0, "RPBE": 3.0}, "energies": {"barrier_from_above_eV": {"r²SCAN+rVV10": 3.49, "HSE06+rVV10": 3.71, "rev-vdW-DF2": 3.55, "RPBE": 3.79}, "binding_energy_eV": {"r²SCAN+rVV10": 1.32, "HSE06+rVV10": 1.29, "rev-vdW-DF2": 1.57, "RPBE": 0.77}, "top_over_the_free_atom_eV": {"r²SCAN+rVV10": 2.17, "HSE06+rVV10": 2.42, "rev-vdW-DF2": 1.98, "RPBE": 3.02}, "deepest_minimum_over_the_solid_metal_eV": {"r²SCAN+rVV10": 6.26}, "top_over_the_solid_metal_eV": {"r²SCAN+rVV10": 9.75}}, "agreement": {"barrier_from_above": "The 4 functionals span 0.30 eV (9% of r²SCAN+rVV10's value), and agree on the sign.", "binding_energy": "The 4 functionals span 0.80 eV (61% of r²SCAN+rVV10's value), and agree on the sign.", "top_over_the_free_atom": "The 4 functionals span 1.04 eV (48% of r²SCAN+rVV10's value), and agree on the sign."}, "rates": {"about": "log₁₀ of the passages a second of an atom at the upper landing, by Arrhenius's law with an assumed, and not calculated, attempt frequency of 10¹³ per second. It leaves out getting away on the far side, and the atom's leaving by easier ways.", "at_100_C": {"r²SCAN+rVV10": -34.1, "HSE06+rVV10": -37.1, "rev-vdW-DF2": -34.9, "RPBE": -38.2, "spread_in_decades": 4.1}, "at_400_C": {"r²SCAN+rVV10": -13.1, "HSE06+rVV10": -14.8, "rev-vdW-DF2": -13.6, "RPBE": -15.4, "spread_in_decades": 2.2}}, "landing_from_above": {"height_A": 1.95, "nearest_neighbours_A": {"N": [2.02], "B": [2.31]}, "guest_hirshfeld_moment_muB": 0.98, "guest_bader_charge_e": -0.02, "largest_move_of_a_sheet_atom_A": 0.12, "cell_moment_muB": {"r²SCAN+rVV10": 1.0, "HSE06+rVV10": 1.0, "rev-vdW-DF2": 1.0, "RPBE": 1.0}, "highest_filled_and_lowest_empty_level_from_the_upper_vacuum_eV": {"r²SCAN+rVV10": [-5.09, -4.02], "HSE06+rVV10": [-5.49, -3.24]}}, "top_of_the_path": {"height_A": -0.05, "nearest_neighbours_A": {"B": [1.89, 2.01], "N": [1.92, 2.08]}, "guest_hirshfeld_moment_muB": 0.65, "guest_bader_charge_e": -0.12, "sheet_bonds_opened": ["B–N from 1.50 to 2.93 Å", "B–N from 1.50 to 3.31 Å"], "largest_move_of_a_sheet_atom_A": 1.7, "cell_moment_muB": {"r²SCAN+rVV10": 1.0, "HSE06+rVV10": 1.0, "rev-vdW-DF2": 1.0, "RPBE": 1.0}, "highest_filled_and_lowest_empty_level_from_the_upper_vacuum_eV": {"r²SCAN+rVV10": [-5.12, -3.87], "HSE06+rVV10": [-5.71, -3.42]}, "energy_of_bending_the_sheet_alone_eV": 10.16}, "path": {"about": "From above to below, in r²SCAN+rVV10. Energies count from the landing from above, and the images' include the smearing's entropy.", "steps": [{"minimum_eV": 0.0, "height_A": 1.95, "nearest_neighbours_A": {"N": [2.02], "B": [2.31]}}, {"hop": "climbed", "top_eV": 2.99, "images_height_A": [1.95, 1.88, 1.89, 1.82, 1.35, 0.93], "images_eV": [0.0, 0.16, 0.07, 0.89, 2.99, 2.36], "images_cell_moment_muB": [1.0, 1.0, 1.0, 1.0, 1.0, 1.0], "its_dips_relaxed": [{"minimum_eV": 0.0, "height_A": 1.94, "nearest_neighbours_A": {"N": [2.02], "B": [2.32, 2.35]}}]}, {"minimum_eV": 2.36, "height_A": 0.93, "nearest_neighbours_A": {"B": [1.91, 2.01, 2.38], "N": [1.97, 2.04]}}, {"hop": "climbed", "top_eV": 3.49, "images_height_A": [0.93, 0.61, -0.05, -0.95, -1.48, -1.8, -1.95], "images_eV": [2.36, 2.62, 3.49, 3.02, 2.39, 0.3, 0.0], "images_cell_moment_muB": [1.0, 1.0, 1.0, 1.0, 1.0, 1.0, 1.0]}, {"minimum_eV": 0.0, "height_A": -1.95, "nearest_neighbours_A": {"N": [2.02], "B": [2.31]}}], "higher_paths_tops_eV": [4.46]}, "structures": {"about": "Cartesian positions in Å, from r²SCAN+rVV10, of the guest and of 24 of the sheet's atoms about its way.", "cell": [[15.596, 0.0, 0.0], [-7.798, 13.507, 0.0], [0.0, 0.0, 14.0]], "empty": ["B 0.00 1.50 0.00", "N 1.30 0.75 0.00", "B -1.30 3.75 0.00", "N 0.00 3.00 0.00", "B 2.60 -3.00 0.00", "B 1.30 -0.75 0.00", "N 2.60 -1.50 0.00", "B 2.60 1.50 0.00", "N 3.90 0.75 0.00", "B 1.30 3.75 0.00", "N 2.60 3.00 0.00", "B 3.90 -0.75 0.00", "N -3.90 0.75 0.00", "B -2.60 -3.00 0.00", "N -1.30 -3.75 0.00", "B -3.90 -0.75 0.00", "N -2.60 -1.50 0.00", "B -2.60 1.50 0.00", "N -1.30 0.75 0.00", "N -2.60 3.00 0.00", "B 0.00 -3.00 0.00", "N 1.30 -3.75 0.00", "B -1.30 -0.75 0.00", "N 0.00 -1.50 0.00"], "landing_from_above": ["Ir -1.43 0.82 1.97", "B 0.04 1.51 0.05", "N 1.32 0.75 -0.01", "B -1.31 3.76 0.00", "N 0.00 3.01 0.01", "B 2.60 -3.01 -0.01", "B 1.31 -0.76 -0.01", "N 2.61 -1.50 -0.01", "B 2.61 1.50 -0.01", "N 3.91 0.75 -0.01", "B 1.30 3.76 0.01", "N 2.60 3.00 0.00", "B 3.90 -0.75 -0.01", "N -3.92 0.75 0.00", "B -2.60 -3.01 0.01", "N -1.30 -3.76 0.01", "B -3.91 -0.75 0.00", "N -2.61 -1.51 0.02", "B -2.63 1.52 0.12", "N -1.29 0.75 -0.04", "N -2.61 3.02 0.01", "B 0.01 -3.01 0.00", "N 1.30 -3.76 -0.01", "B -1.29 -0.79 0.06", "N 0.01 -1.52 -0.01"], "top_of_the_path": ["Ir -0.75 -0.16 0.25", "B 0.33 1.52 -0.01", "N 1.56 0.78 -0.37", "B -1.28 3.68 0.10", "N 0.09 2.97 0.02", "B 2.70 -3.03 -0.15", "B 1.56 -0.78 -0.36", "N 2.78 -1.53 -0.20", "B 2.78 1.53 -0.25", "N 4.03 0.76 -0.19", "B 1.38 3.75 -0.07", "N 2.69 3.03 -0.14", "B 4.03 -0.75 -0.17", "N -4.09 0.74 0.18", "B -2.67 -3.01 0.29", "N -1.29 -3.66 0.07", "B -4.15 -0.76 0.29", "N -2.99 -1.60 0.79", "B -2.88 1.55 0.58", "N -2.08 0.82 1.51", "N -2.64 2.99 0.18", "B 0.11 -2.99 -0.16", "N 1.38 -3.77 -0.11", "B -2.23 -0.55 1.35", "N 0.33 -1.56 -0.49"]}, "run_times": ["relaxation with r²SCAN+rVV10 in our DFT code (2 atoms): 4 s on 8 vCPUs (AMD EPYC).", "starting structures, relaxed by the learned potential PET-MAD-S 1.6 (72 atoms): 56 s on 4 vCPUs (AMD EPYC).", "r²SCAN+rVV10 relaxations in our DFT code, with searches for lower electronic states, 15 runs (72 to 73 atoms): 21 to 381 s each on 16 vCPUs (AMD EPYC).", "a search for resting places and paths, by the learned potential PET-MAD-S 1.6 (73 atoms): 951 s on 8 vCPUs (AMD EPYC).", "r²SCAN+rVV10 climbing elastic band in our DFT code, with a search for lower electronic states at its top, 6 runs (73 atoms): 480 to 1,305 s each on 16 vCPUs (AMD EPYC).", "single points in our DFT code, with searches for lower electronic states, by r²SCAN+rVV10, rev-vdW-DF2, RPBE, 4 runs (1 to 73 atoms): 73 to 321 s each on 16 vCPUs (AMD EPYC).", "HSE06+rVV10 single point in our DFT code, started from r²SCAN+rVV10's, with searches for lower electronic states, 4 runs (1 to 73 atoms): 16 to 35 s each on one H200.", "single points in our DFT code, with searches for lower electronic states, by r²SCAN+rVV10 (72 atoms): 50 s on 16 vCPUs (AMD EPYC).", "r²SCAN+rVV10 relaxation of the solid metal in our DFT code (1 atoms): 9 s on 8 vCPUs (AMD EPYC)."]}